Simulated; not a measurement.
{"formula": "Na4Sc3RuO8", "space_group": "R-3m", "property": "Bader charges", "method": {"name": "r²SCAN, with Bader's analysis of the density", "program": "our DFT code", "known_error": "In our tests on over 100 crystals, our DFT code's and VASP's mean charges of an element differed by 0.01 e in the median, and by about 0.3 e at most, in perchlorates, where our DFT code's match a calculation with all the electrons."}, "notes": ["Sites are numbered by element in the order of the structure's list, and are given only where an element's atoms differ by 0.05 e or more.", "A Bader charge is not an oxidation state: in a salt it's usually smaller, and in an alloy it also counts how the atoms share the space.", "Our own script averages the atoms' charges, and gives any maximum of the density on a bond between two like atoms of a non-metal or metalloid to those atoms.", "The remaining notes are on the crystal's structure and ground state.", "r²SCAN can choose the wrong magnetic order, or give one to a crystal that really has none."], "caution": "The crystal's structure or ground state is in some doubt; see the notes after the results.", "values": {"mean_charges_e": {"Na": 0.86, "Sc": 2.05, "Ru": 1.41, "O": -1.37}, "charges_of_unlike_sites_e": {"O1": -1.44, "O2": -1.35}, "mean_basin_volumes_Å3": {"Na": 7.7, "Sc": 8.3, "Ru": 12.8, "O": 14.2}}, "structure": {"cell": {"a": 6.239, "c": 16.195}, "sites": [["Na", "3a", 0, 0, 0], ["Na", "9e", 0.5, 0, 0], ["Sc", "9d", 0.5, 0, 0.5], ["Ru", "3b", 0, 0, 0.5], ["O", "6c", 0, 0, 0.2345], ["O", "18h", 0.1664, 0.8336, 0.5698]], "relaxed_in": "r²SCAN", "starting_structure": "a calculated one from the Alexandria database"}, "ground_state": {"method": "r²SCAN", "program": "our DFT code", "energy_above_hull_meV_per_atom": 27, "magnetic_order": "antiferromagnetic"}, "notes_on_the_results": {"notes": ["The remaining notes are on the crystal's structure and ground state.", "Without a U, the gap in r²SCAN of a compound with moments on an open d shell can be several times too narrow.", "The ground state leaves out spin–orbit coupling, which is strong on Ru, and can change or remove the moments, and with them the order and any gap."]}, "run_times": {"this_property": ["Our DFT code, r²SCAN single point with Bader charges (32 atoms, 108 k-points, spin-polarised): 64 s on 16 vCPUs (Intel Xeon)."]}}